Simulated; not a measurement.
{"formula": "HfFe4In", "space_group": "F-43m", "property": "optical response and colour of a metal", "method": {"name": "r²SCAN", "program": "dft", "known_error": "In our tests on 21 metals, its reflectance near 633 nm missed the measured one by 4 percentage points in the median, but by 19 to 28 in copper, TiN and AuAl₂, and in an earlier test by 38 in VN."}, "notes": ["The spectrum is that of independent particles, without local fields or spin–orbit coupling. The free electrons' damping isn't calculated, but taken as 0.1 eV. The transitions between bands are smeared by 0.1 eV, and their lifetimes, which would smooth peaks and dips, are left out.", "A reflectance is a flat surface's at normal incidence, and the colour is that of its mirror reflection in daylight. They and ε are means over polarisations. The film is free-standing and has that mean ε, and the sunlight is AM1.5G. The sphere is far smaller than the wavelength, and a value for a range is a mean over photon energy. The dip is the lowest clear local minimum from 390 to 750 nm, and its place is only rough.", "These are the figures of the magnetic order that is given, and can change much with that order. The plasma energy and colour can be far off if the moments are false.", "The lowest plasmon is taken as the first energy at which ε₁ rises through zero with an ε₂ under 2, or under 5 if that zero is sharp. The strongest peak of energy loss can lie far higher. Over 8 eV ε₁ often grazes zero, so the plasmon can be many eV wide, and another zero could have counted. Its energy hasn't been tested against measurement.", "The remaining notes are on the crystal's structure and ground state.", "r²SCAN puts the magnetic metals Cr, Fe and Co too low in energy beside many of their compounds, so one that has been made can seem unstable, most of all where that element is among its competing phases.", "r²SCAN can give a metal moments that are too large, or that the real one lacks, and can choose the wrong order."], "structure": {"cell": {"a": 7.028}, "sites": [["Hf", "4a", 0, 0, 0], ["Fe", "16e", 0.6264, 0.6264, 0.6264], ["In", "4c", 0.25, 0.25, 0.25]], "relaxed_in": "r²SCAN", "starting_structure": "a calculated one from the Alexandria database"}, "values": {"unscreened_plasma_energy_of_free_electrons_eV": 2.85, "lowest_plasmon_eV": 16.6, "interband_onset_eV": null, "reflectance_percent": {"450 nm": 47, "550 nm": 55, "633 nm": 57, "650 nm": 55}, "permittivity_at_633_nm": {"ε1": 0.75, "ε2": 25}, "dip_in_reflectance": {"wavelength_nm": 440, "reflectance_percent": 46}, "interband_ε2": {"0.5 eV": 114, "0.75 eV": 79, "1 eV": 39, "1.25 eV": 25, "1.5 eV": 25, "2 eV": 25, "3 eV": 16, "5 eV": 8.7}, "colour_CIELAB": {"L*": 79, "a*": 2, "b*": 7, "C*": 7}, "sunlight_absorbed_by_an_opaque_piece_percent": 40, "daylight_through_a_10_nm_film_percent": 24, "absorption_of_a_small_sphere_in_water_um2_per_um3": {"400 to 700 nm": 15, "700 to 1350 nm": 5.3}, "mean_interband_ε2_from_800_to_2500_nm": 54}, "ground_state": {"method": "r²SCAN", "program": "dft", "energy_above_hull_meV_per_atom": 32, "magnetic_order": "ferrimagnetic"}, "notes_on_the_results": {"notes": ["The mean ε₁ first rises through zero at 0.28 eV, but with an ε₂ of 129 that is too damped to count as a plasmon. The lowest zero that is sharp, or has little loss, is the plasmon at 16.60 eV.", "The mean ε₂ of the transitions between bands is already over 1 at 0.3 eV, the lowest energy that is looked at, so no onset is given. A clear window, in which it stays under 1 just above the plasmon, is looked for only where the plasmon lies under 5 eV.", "The absorption of a small sphere of it in water has no strong, clear peak between 0.5 and 5 eV, but rises to 61 μm² per μm³ by 5 eV. The sphere's plasmon needs ε₁ near −3.5 and a small ε₂."]}, "run_times": {"this_property": ["r²SCAN single point with independent-particle optics (6 atoms, 1,024 k-points, 109 bands, k·p interpolation between the k-points, spin-polarised): 75 s on 4 vCPUs (AMD EPYC)."]}}